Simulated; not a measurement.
{"formula": "LuTaO4", "space_group": "P2/c", "property": "surface energy and band edges", "of": {"face": "(0 1 0)", "termination": "2 O, with Lu at 0.80 Å beneath it as cut"}, "method": {"name": "r²SCAN on a slab, with HSE06 for the band edges that are marked so", "program": "dft", "known_error": "In our tests on ten faces, ionisation energies were on average 0.4 eV off in HSE06 and 0.8 in r²SCAN, and up to 1.1 and 1.7 too low (MgO), and seven faces' affinities 0.3 and 0.4 eV off on average, and up to 0.9 and 1.2; the surface energy is untested."}, "notes": ["The cut breaks 15.2 Lu–O (2.31 Å) bonds per nm², for the two new faces together.", "The slab is bare and stoichiometric. A learned potential (PET-OMat) chose its cut and starting positions, from which r²SCAN relaxed it, with its middle held. A reconstruction may have been missed.", "The remaining notes are on the crystal's structure and ground state.", "In a wide-gap oxide of Ti, V, Nb, Ta, Mo or W, the gap in r²SCAN is typically 0 to 15% below the measured edge of absorption, by our tests.", "With spin–orbit coupling a gap in r²SCAN is usually too narrow, so it needn't be nearer the real one than the gap without."], "values": {"surface_energy_J_per_m2": 0.81, "ionisation_energy_eV": 8.07, "electron_affinity_eV": 3.44, "ionisation_energy_hse06_eV": 8.86, "electron_affinity_hse06_eV": 3.07, "gap_at_face_eV": 4.64, "tensile_surface_stress_averaged_over_directions_N_per_m": 1.5, "outer_atoms_move_out_from_slab_middle_A": {"O": -0.01}}, "structure": {"cell": {"a": 5.054, "b": 5.428, "c": 5.232, "beta": 96.04}, "sites": [["Lu", "2e", 0, 0.2309, 0.25], ["Ta", "2f", 0.5, 0.6967, 0.25], ["O", "4g", 0.2476, 0.0833, 0.595], ["O", "4g", 0.267, 0.4326, -0.0008]], "relaxed_in": "r²SCAN", "starting_structure": "a calculated one from the Materials Project", "slab": {"atoms": 36, "thickness_A": 16.3, "surface_cell": {"a": 5.05, "b": 5.23, "gamma": 96.0}}}, "ground_state": {"method": "r²SCAN", "program": "dft", "energy_above_hull_meV_per_atom": 0, "magnetic_order": "none"}, "notes_on_the_results": {"notes": ["The values leave out spin–orbit coupling, which takes the crystal's gap from 4.64 to 4.53 eV, and can move both band edges."]}, "run_times": {"this_property": ["The learned potential PET-OMat, screening and relaxations of candidate slabs, 3 runs (at most 128 atoms): from 54 s (1 face) to 5.0 min (12 faces) on 16 vCPUs, summing to 7.5 min.", "r²SCAN relaxation in a fixed cell, 6 runs (cell with vacuum): from 33 s (36 atoms, 16 k-points, 4 steps) to 3.4 min (48 atoms, 9 k-points, 10 steps) on 16 vCPUs (AMD EPYC), summing to 12 min.", "r²SCAN single point, 8 runs: from 5 s (12 atoms, 80 k-points) to 30 s (36 atoms, 16 k-points, cell with vacuum) on 4 vCPUs (AMD EPYC), summing to 1.9 min.", "r²SCAN single point, 4 runs (cell with vacuum): from 16 s (48 atoms, 9 k-points) to 47 s (60 atoms, 12 k-points) on 16 vCPUs, summing to 2.1 min.", "r²SCAN single point with band energies, 3 runs (cell with vacuum): from 30 s (36 atoms, 16 k-points, bands at 38 k-points) to 3.5 min (72 atoms, 9 k-points, bands at 20 k-points) on 16 vCPUs (AMD EPYC), summing to 6.4 min.", "r²SCAN single point with band energies, 2 runs (12 atoms, bands at 1 k-point): 4 s (40 k-points) and 4 s (54 k-points) on 4 vCPUs (AMD EPYC).", "HSE06 single point with band energies (12 atoms, 40 k-points, bands at 5 k-points): 42 s on 16 vCPUs (Intel Xeon).", "HSE06 single point, 3 runs (cell with vacuum): from 2.4 min (24 atoms, 9 k-points) to 8.1 min (48 atoms, 4 k-points) on 16 vCPUs (AMD EPYC), summing to 14 min.", "Together these used 11 vCPU-hours.", "These runs were for 3 cuts of its faces together."]}}